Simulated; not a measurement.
{"material": "amorphous La₅₄Al₂₃Sr₁₆Si₇ oxide", "family": "amorphous high-κ oxides", "design": {"base": "La", "second": "Sr", "second_percent": 16, "third": "Al", "third_percent": 23, "fourth": "Si", "fourth_percent": 7, "nitrogen": 0}, "nominal_atomic_percent": {"Al": 9.37, "La": 22.0, "O": 59.27, "Si": 2.85, "Sr": 6.52}, "method": "One cell of this glass, which learned potentials quenched from the melt and DFT then relaxed. One cell's values scatter about the glass's. Springs kept the hot anions from pairing. So fast a quench leaves more disorder than a real glass has, and the composition may really crystallise or unmix. VASP then calculated the cells in r²SCAN+rVV10 at one k-point, without spin. A cell counts as relaxed if no force is over 0.15 eV/Å. A learned potential proposes how the ions follow a strain or a field, and directions in which it slides are pinned. That can leave one cell's modulus a fifth too high. The moduli are Voigt's averages, an upper bound. Neighbours are counted within 1.32 times the cation's usual distance to its three nearest anions, and their means are over the cations. The mean bond length averages each kind of bond's median. The formation energy is from the elements' crystals and molecules, whose runs had their own cutoff and k-meshes, with no correction. The electrons' responses are plain r²SCAN's. The spectrum is of independent electrons on a finer mesh, with the empty bands raised by HSE06's shift. Tauc's line is fitted where α is 30,000 to 200,000 per cm, and no gap is given where it ends well below the cells' lowest transitions. The index is at 633 nm, from ε∞ in a finite field, with that spectrum's dispersion.", "check_against_measurements": {"summary": "Against measurements on dense films and bulk glasses of oxides and oxynitrides, this method's mean error, and its root-mean-square error in a change, were: density 1% low and 5% (45 cases); Young's modulus 18% low and 21% (29 cases); index 1% high and 3% (34 cases); dielectric constant κ 3% low and 37% (76 cases); Tauc gap 13% low and 23% (31 cases, and 1 with no value). Over amorphous materials of all sorts, they were 1% high and 2% for 50 bond lengths, and 1% high and 13% for 53 coordination numbers. No formation energy or thermal conductivity was compared.", "properties": {"density": {"bar": "met", "least_change_taken_as_resolved": "12%"}, "Young's modulus": {"bar": "missed, with an error in a change of 21% (23% among films), against a bar of 11% and 64% for predicting no change", "least_change_taken_as_resolved": "26%"}, "refractive index": {"bar": "missed, with an error in a change of 4.1% among films, against a bar of 3.5% and 19% for predicting no change", "least_change_taken_as_resolved": "7%"}, "dielectric constant κ": {"bar": "missed, with an error in a change of 37% (45% among films), against a bar of 15% and 90% for predicting no change", "least_change_taken_as_resolved": "57%"}, "Tauc gap": {"bar": "missed, with an error in a change of 23%, against a bar of 9% and 39% for predicting no change", "least_change_taken_as_resolved": "26%"}, "mean bond length": {"bar": "missed, with an error in a change of 2.7% among films, against a bar of 2% and 22% for predicting no change", "least_change_taken_as_resolved": "4%"}, "mean coordination number": {"bar": "missed, with an error in a change of 13% (15% among films), against a bar of 10% and 69% for predicting no change", "least_change_taken_as_resolved": "17%"}}}, "known_limit": "In the comparison with measurements, five of nine films with much La or Zr had a calculated κ of 1.6 to 1.8 times the measured one, though two of LaLuO₃ had a third too little. So a rise in κ that comes from adding either may not be real.", "atoms_in_the_cell": {"Al": 9, "La": 23, "O": 61, "Si": 3, "Sr": 7}, "density_g_per_cm3": 5.254, "youngs_modulus_gpa": 77.142, "mean_coordination": 5.857, "mean_bond_length_angstrom": 2.352, "formation_energy_ev_per_atom": -3.483, "static_dielectric_constant": 19.484, "refractive_index": 1.927, "tauc_gap_ev": 5.229, "bulk_modulus_gpa": 63.826, "shear_modulus_gpa": 29.703, "electronic_dielectric_constant": 3.615, "hse06_gap_between_levels_at_gamma_ev": 4.741, "failures": [], "structure_from_the_learned_potential": {"cubic_cell_side_angstrom": 11.736, "positions_angstrom": {"Al": [[0.784, 9.732, 9.757], [6.596, 7.462, 10.355], [2.112, 4.13, 3.339], [1.571, 1.731, 1.355], [2.629, 1.12, 8.144], [3.874, 6.34, 10.541], [8.47, 7.009, 5.397], [0.325, 1.365, 10.146], [7.564, 10.466, 10.704]], "La": [[10.639, 10.689, 0.445], [8.467, 9.829, 4.459], [1.052, 7.034, 8.211], [11.728, 8.671, 4.36], [9.088, 7.17, 1.617], [10.87, 4.766, 4.324], [4.328, 9.974, 9.958], [6.096, 0.061, 7.413], [5.952, 7.624, 7.3], [2.775, 9.885, 6.546], [8.548, 2.031, 5.171], [4.649, 2.182, 2.308], [5.684, 8.883, 1.728], [7.591, 0.82, 1.788], [8.23, 4.627, 7.97], [2.132, 1.211, 4.997], [3.363, 4.451, 6.423], [2.005, 3.986, 10.591], [0.961, 7.052, 0.779], [8.559, 1.507, 9.85], [10.386, 3.46, 1.13], [10.872, 11.496, 7.341], [6.74, 5.025, 3.55]], "O": [[6.383, 2.217, 0.458], [0.95, 3.105, 2.49], [0.441, 9.002, 11.34], [3.505, 3.376, 4.098], [0.549, 0.19, 1.503], [8.26, 4.968, 1.863], [4.191, 0.001, 5.385], [1.752, 4.847, 7.965], [6.501, 10.755, 5.269], [2.685, 1.046, 2.699], [9.825, 6.94, 11.034], [5.145, 4.518, 1.661], [1.443, 4.87, 4.808], [7.468, 10.319, 0.729], [1.473, 10.656, 4.552], [11.437, 9.201, 8.457], [7.843, 7.424, 3.751], [6.585, 11.732, 9.933], [8.422, 0.627, 7.265], [6.958, 2.946, 8.897], [3.139, 2.249, 6.915], [8.132, 8.337, 6.511], [6.746, 2.689, 3.762], [3.972, 6.773, 0.524], [1.616, 11.716, 7.294], [9.419, 1.28, 0.423], [4.177, 9.823, 0.504], [1.675, 2.087, 9.244], [7.002, 9.065, 9.839], [5.506, 11.472, 2.9], [7.386, 5.719, 5.954], [2.319, 9.244, 9.012], [0.464, 11.393, 10.172], [9.635, 3.848, 6.246], [9.188, 4.291, 10.53], [6.853, 7.176, 0.304], [11.505, 1.511, 5.787], [10.192, 6.842, 5.167], [4.425, 9.423, 4.07], [4.972, 6.71, 2.909], [4.03, 0.396, 8.867], [3.04, 2.374, 0.426], [10.517, 5.775, 8.75], [9.897, 2.845, 3.351], [5.0, 9.729, 7.606], [0.444, 2.284, 11.64], [1.541, 8.212, 2.654], [7.331, 6.456, 9.122], [11.621, 5.03, 11.154], [4.319, 4.66, 10.333], [1.537, 7.973, 6.118], [11.015, 5.907, 2.181], [2.678, 5.423, 2.263], [10.158, 9.277, 2.47], [8.747, 0.228, 3.693], [4.909, 7.492, 9.753], [4.286, 6.53, 6.31], [10.73, 1.73, 9.046], [9.222, 10.718, 10.2], [2.145, 6.465, 10.321], [10.429, 10.347, 5.402]], "Si": [[4.206, 5.811, 1.792], [10.276, 5.525, 10.363], [5.138, 10.87, 4.375]], "Sr": [[6.854, 4.573, 11.573], [11.678, 3.304, 7.479], [9.265, 8.34, 8.882], [2.46, 10.438, 2.21], [4.967, 2.15, 10.307], [3.095, 7.261, 4.305], [11.099, 0.466, 3.629]]}}, "structure_relaxed_by_dft": {"cubic_cell_side_angstrom": 11.733, "positions_angstrom": {"Al": [[0.788, 9.737, 9.77], [6.594, 7.457, 10.351], [2.087, 4.143, 3.309], [1.563, 1.726, 1.347], [2.637, 1.132, 8.136], [3.874, 6.363, 10.555], [8.441, 7.012, 5.385], [0.338, 1.372, 10.148], [7.573, 10.453, 10.702]], "La": [[10.619, 10.68, 0.44], [8.481, 9.827, 4.446], [1.043, 7.033, 8.241], [0.005, 8.648, 4.369], [9.072, 7.174, 1.63], [10.853, 4.777, 4.315], [4.352, 9.985, 9.95], [6.105, 0.05, 7.398], [5.958, 7.62, 7.304], [2.769, 9.881, 6.578], [8.567, 2.024, 5.162], [4.631, 2.182, 2.331], [5.676, 8.828, 1.726], [7.586, 0.784, 1.762], [8.253, 4.641, 7.973], [2.119, 1.194, 4.992], [3.31, 4.472, 6.373], [2.021, 3.99, 10.603], [0.951, 7.048, 0.789], [8.563, 1.507, 9.829], [10.378, 3.456, 1.122], [10.856, 11.471, 7.377], [6.739, 5.005, 3.557]], "O": [[6.364, 2.214, 0.492], [0.937, 3.096, 2.477], [0.428, 9.0, 11.344], [3.484, 3.403, 4.08], [0.539, 0.188, 1.478], [8.265, 4.972, 1.867], [4.194, 0.005, 5.387], [1.734, 4.86, 7.98], [6.51, 10.755, 5.251], [2.659, 1.037, 2.706], [9.823, 6.942, 11.059], [5.143, 4.503, 1.653], [1.424, 4.913, 4.764], [7.523, 10.279, 0.733], [1.469, 10.636, 4.556], [11.439, 9.207, 8.466], [7.81, 7.46, 3.744], [6.582, 11.726, 9.961], [8.415, 0.61, 7.27], [6.968, 2.956, 8.896], [3.095, 2.274, 6.898], [8.121, 8.331, 6.515], [6.72, 2.696, 3.814], [4.004, 6.804, 0.535], [1.609, 11.723, 7.305], [9.41, 1.284, 0.4], [4.207, 9.822, 0.498], [1.699, 2.086, 9.258], [6.991, 9.062, 9.843], [5.506, 11.491, 2.897], [7.394, 5.695, 5.925], [2.327, 9.25, 9.03], [0.456, 11.395, 10.17], [9.647, 3.832, 6.252], [9.187, 4.29, 10.529], [6.852, 7.166, 0.304], [11.49, 1.491, 5.764], [10.158, 6.856, 5.124], [4.426, 9.418, 4.05], [4.958, 6.684, 2.928], [4.047, 0.404, 8.835], [3.042, 2.347, 0.43], [10.5, 5.809, 8.756], [9.882, 2.877, 3.348], [5.011, 9.722, 7.596], [0.446, 2.293, 11.637], [1.549, 8.201, 2.661], [7.343, 6.462, 9.115], [11.626, 5.028, 11.148], [4.315, 4.67, 10.381], [1.542, 7.972, 6.134], [11.01, 5.906, 2.168], [2.661, 5.411, 2.209], [10.155, 9.284, 2.481], [8.763, 0.233, 3.66], [4.91, 7.495, 9.744], [4.307, 6.524, 6.303], [10.745, 1.737, 9.038], [9.226, 10.712, 10.166], [2.144, 6.476, 10.346], [10.429, 10.332, 5.422]], "Si": [[4.204, 5.801, 1.783], [10.274, 5.531, 10.37], [5.137, 10.866, 4.366]], "Sr": [[6.858, 4.567, 11.577], [11.708, 3.271, 7.452], [9.272, 8.33, 8.888], [2.456, 10.422, 2.19], [4.965, 2.14, 10.326], [3.106, 7.274, 4.304], [11.116, 0.426, 3.625]]}}, "run_times": ["melt and quench on the learned potential PET-MAD-S 1.6 (with VASP's single points, to correct its pressure), 6 runs (96 to 103 atoms): 5,562 to 8,272 s each on 4 vCPUs (AMD EPYC).", "r²SCAN+rVV10 relaxation in VASP, 6 runs (96 to 103 atoms): 718 to 3,343 s each on 16 vCPUs (AMD EPYC, Intel Xeon).", "r²SCAN response to a field in VASP, 4 runs (96 to 103 atoms): 2,023 to 6,559 s each on 16 vCPUs (AMD EPYC, Intel Xeon).", "r²SCAN+rVV10 force constants in VASP, 4 runs (96 to 103 atoms): 941 to 3,540 s each on 16 vCPUs (AMD EPYC).", "r²SCAN+rVV10 elastic constants in VASP, with no result: 3,012 s on 16 vCPUs (AMD EPYC).", "HSE06 levels in VASP, 4 runs (96 to 103 atoms): 239 to 525 s each on 16 vCPUs (AMD EPYC, Intel Xeon).", "r²SCAN optical spectrum in VASP, 4 runs (96 to 103 atoms): 645 to 1,967 s each on 16 vCPUs (AMD EPYC, Intel Xeon).", "r²SCAN+rVV10 elastic constants in VASP, 5 runs (100 to 103 atoms): 1,073 to 3,542 s each on 16 vCPUs (AMD EPYC, Intel Xeon)."]}